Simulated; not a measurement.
{"formula": "LiNbO3", "space_group": "R3c", "property": "point defect", "of": {"defect": "In on Li's site"}, "method": {"name": "HSE06 supercell at one k-point, with the atoms relaxed from where r²SCAN left them after a search in PBEsol, and corrected for its size, with r²SCAN's changes of energy in a larger supercell of 190 atoms", "program": "VASP 6.6.1, with our DFT code for the band gap and the permittivities, and pydefect 0.10.1 for the correction", "known_error": "This sort of defect wasn't checked systematically, but donors' levels deeper than 0.1 eV were 0.3 eV from measured ones on average, and anion vacancies' 0.5 eV; those tests had no larger supercell and no relaxation in the hybrid. This method failed a later check on impurities of many sorts, though it would have passed without the cases in Ge. It missed 11 of 52 measured levels, and we allowed at most a fifth. With each missed one put at a band edge, it was off by 17% of the gap on average, and a guess of mid-gap by 24%. That leaves out 54 more, which it hadn't settled or hadn't been run for. Of the 33 in hosts other than Ge it missed 2, and was off by 9%, against that guess's 24%."}, "notes": ["Charges from +2 to 0 were calculated, in a supercell of 80 atoms whose images lie 10.3 Å apart. There, at one mean-value k-point, away from Γ, VASP relaxed twelve defect structures with PBEsol, and then, with r²SCAN, the best at each charge that the defect held. A relaxation stops, often at its first step in the second functional, once it is predicted to gain under 4 meV more in the first or 8 meV in the second, and that gain is counted. One that runs out of steps may have up to 50 meV left. The size correction (after Kumagai and Oba) uses a static permittivity of 24 to 39 by axis.", "Only the nearest neighbours are listed, so longer bonds may be left out.", "In such a compound of Nb, HSE06's gap may be too wide as well as too narrow, and the levels' depths err with it.", "The remaining notes are on the crystal's structure and ground state.", "In a wide-gap oxide of Ti, V, Nb, Ta, Mo or W, the gap in r²SCAN is typically 0 to 15% below the measured edge of absorption, by our tests."], "caution": "Some of these results are doubtful; see the notes after them.", "structure": {"cell": {"a": 5.137, "c": 13.885}, "sites": [["Li", "6a", 0, 0, 0], ["Nb", "6a", 0, 0, 0.2178], ["O", "18b", 0.0448, 0.3436, 0.2808]], "relaxed_in": "r²SCAN", "starting_structure": "a measured one from the Crystallography Open Database"}, "values": {"host_band_gap_eV": 5.12, "stable_charges": [2, 1, 0], "further_charges_may_be_stable": true, "transition_levels": [{"charges": "+2/+1", "above_valence_band_eV": 4.33, "below_conduction_band_eV": 0.8}, {"charges": "+1/0", "above_valence_band_eV": null, "below_conduction_band_eV": null}], "capture_of_a_carrier": {"charge_before": 1, "captures": "hole", "zero_phonon_line_eV": 4.33, "relaxation_energy_eV": 0.47, "mean_phonon_energy_meV": 67, "huang_rhys_factor": 7.0, "classical_barrier_to_nonradiative_capture_eV": 7.94, "emission_peak_if_radiative_eV": 3.86, "emission_width_at_300_K_eV": 0.45}}, "ground_state": {"method": "r²SCAN", "program": "our DFT code", "energy_above_hull_meV_per_atom": 0, "magnetic_order": "none"}, "notes_on_the_results": {"notes": ["VASP then relaxed the perfect cell and three of the defect's structures in HSE06, on the same lattice. The perfect cell's atoms moved by up to 0.03 Å, which gained 0.18 eV, and the defect's structures were given the same moves beforehand. The valence-band top is the perfect cell's highest level, moved by r²SCAN's step from its k-point to the true top. The gap of 5.12 eV is HSE06's by our DFT code on r²SCAN's structure, plus the 0.09 eV by which relaxing widened it at the cell's k-point.", "With r²SCAN, VASP also relaxed the states that are stable or nearly so in a larger supercell, of 190 atoms whose images lie 13.7 Å apart, and corrected them likewise. That changed their energies by +0.05 eV at +2 and +0.02 eV at +1. HSE06 wasn't run in that cell, and its energies at those charges are given the same changes.", "As the Fermi level rises through the gap, the defect's charge goes from +2 to +1, then 0. (+2/+1) lies 4.33 eV above the valence-band top and 0.80 eV below the conduction-band bottom. (+1/0) isn't settled: at a charge of 0, a further electron may well be held like the one before it, but this method can't show by how much. It isn't known whether the defect can turn negative.", "Counting from the valence-band top, the study from r²SCAN's energies, in HSE06's gap of 5.03 eV on r²SCAN's structure, has (+2/+1) at 4.43 eV; (+1/0) not settled. That study's energy at a charge of +1 isn't plain r²SCAN's, whose self-interaction tends to spread a carrier. The trapped electron's energy is taken from its orbital, as calculated in the same structure without that carrier.", "At a charge of +2, it has 6 O at 2.08 to 2.24 Å, where Li had 6 O at 2.07 to 2.25 Å. At a charge of +1, with one unpaired electron and 60% of the atoms' spin on three Nb, it has 6 O at 2.07 to 2.25 Å, where Li had 6 O at 2.07 to 2.25 Å.", "The defect's own relaxation in HSE06 gained 0.02 eV at +2 and 0.05 eV at +1. With self-interaction taken out, the study in r²SCAN traps an electron 0.60 eV from the conduction-band bottom, at a charge of +1. Methods can differ by half an eV or more on such a carrier, even on one structure.", "At a charge of +1 the defect can capture a hole from the valence-band top, which frees 4.33 eV. The atoms then move, by 1.6 amu^½ Å in mass-weighted distance, and give 0.47 eV to phonons, so the emission peaks at 3.86 eV. Of that relaxation, 0.21 eV is the correction for the cell's size, mostly for the ions' polarisation beyond it. The motion and its forces are only those within the cell. By the forces that set off that motion, the phonons' mean energy is 67 meV, and so the Huang–Rhys factor is 7.0. That makes the band 0.42 eV wide at half its height in the cold, and 0.45 eV at 300 K. The two states' parabolas cross 7.9 eV up, which is the classical barrier to capture without light. Any error in HSE06's gap passes into these energies. Stiff modes rule the phonons' mean energy, so the Huang–Rhys factor is a lower bound. In our one test, HSE06 put the emission of C in GaN 0.6 eV too low.", "The functionals r²SCAN, HSE06 and DD-RSH-CAM agree that this defect can turn positive (a donor level), and that it is stable at a charge of +2, +1 and 0. A level counts here however deep it is, and needn't dope the crystal. Further charges may be stable in each. The one level that can be compared is (+2/+1): r²SCAN, HSE06 and DD-RSH-CAM put it 88%, 85% and 79% of the way up their gaps, and differ by 9% of the gap. Levels that aren't settled in r²SCAN, HSE06 or DD-RSH-CAM are left out of this comparison, and the functionals may differ more on those. These results aren't independent: each hybrid starts from r²SCAN's structures and spins and tries no other charge, and r²SCAN takes HSE06's band edges.", "Across a series of dopants on Li's site in this crystal, r²SCAN, HSE06 and DD-RSH-CAM mostly agree on the trend of the levels that all three give as values. Among 10 dopants, 13 pairs of those levels have the same charges and lie at least 5% of the gap apart in some functional, and all three put 11 of these pairs in the same order. That leaves out any level that one of them doesn't settle, on which they may agree less. On whether a dopant can turn positive, negative, both or neither anywhere in the gap, they agree for 7 of the 7 whose stable charges all three give."]}, "run_times": {"this_property": ["Our DFT code, r²SCAN single point (10 atoms, 108 k-points): 6 s on 4 vCPUs (AMD EPYC).", "Our DFT code, HSE06 single point with band energies (10 atoms, 4×4×4 k-mesh, bands at 5 k-points): 23 s on 16 vCPUs (AMD EPYC).", "Our DFT code, r²SCAN single point with band energies (10 atoms, 6×6×6 k-mesh, bands at 4 k-points): 8 s on 4 vCPUs (AMD EPYC).", "Our DFT code, r²SCAN DFPT Γ-point phonons, permittivity and Born charges with their ground state (10 atoms, 108 k-points, further k-points of its own for the field's response): 26 s on 4 vCPUs (AMD EPYC 9R45).", "pydefect, finite-size charge corrections, 22 runs: 1 to 4 s each on 4 vCPUs, summing to 49 s.", "Its runs, timed or not, include those on the perfect crystal, and the semilocal search for the defect's structures."]}}